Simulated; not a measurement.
{"formula": "Na2In2GeS6", "space_group": "Cc", "property": "an insulator's quasiparticle gap, as photoemission measures it", "method": {"name": "G₀W₀, starting from the crystal as relaxed in r²SCAN+rVV10", "program": "dft", "settings": {"start": "HSE06"}, "as_run": ["G₀W₀ from HSE06, by the DFT code, on the structure that r²SCAN+rVV10 relaxed in the DFT code, with the screening's full dependence on frequency and without spin–orbit coupling or phonons."], "by_quantity": ["band gap, least direct gap: G₀W₀ from HSE06"], "in_general": "One step of many-body perturbation theory corrects a starting functional's band edges for screened exchange and correlation. Excitons, phonons and spin–orbit coupling, which usually lower absorption edges, are left out. Started from r²SCAN it averaged 0.1 eV above 24 simple solids' measured gaps, and started from HSE06 0.3, scattering by 0.2. From r²SCAN, shallow filled d levels left gaps too narrow, by 1.4 eV in CuCl and 0.5 in ZnO, probably partly because our basis is incomplete. The DFT code calculates the quasiparticle levels. Our own scripts extrapolate them in plane waves and k-points, interpolate the corrections onto the crystal's denser bands, and for heavy atoms may estimate spin–orbit coupling from its effect in r²SCAN."}, "notes": ["G₀W₀ from HSE06, by the DFT code, on the structure that r²SCAN+rVV10 relaxed in the DFT code, with the screening's full dependence on frequency and without spin–orbit coupling or phonons."], "values": {"band_gap_by_G₀W₀_from_HSE06_in_eV": 4.22, "least_direct_gap_by_G₀W₀_from_HSE06_in_eV": 4.22, "excess_of_the_least_direct_gap_over_the_band_gap_by_G₀W₀_from_HSE06_in_eV": 0}, "structure": {"cell": {"a": 12.164, "b": 7.771, "c": 12.294, "beta": 109.05}, "sites": [["Na", "4a", 0, 0.0754, 0], ["Na", "4a", 0.2203, 0.3023, 0.6684], ["In", "4a", 0.0396, 0.4184, 0.3131], ["In", "4a", 0.3543, 0.0649, 0.0073], ["Ge", "4a", 0.2927, 0.2241, 0.2538], ["S", "4a", 0.02, 0.2758, 0.4832], ["S", "4a", 0.2156, 0.0022, 0.8099], ["S", "4a", 0.2173, 0.2526, 0.0655], ["S", "4a", 0.251, 0.4558, 0.3399], ["S", "4a", 0.4169, 0.1965, 0.626], ["S", "4a", 0.4843, 0.2294, 0.3021]], "relaxed_in": "r²SCAN+rVV10", "starting_structure": "a measured one from the Crystallography Open Database"}, "notes_on_the_results": {"notes": ["Band gap by G₀W₀: 4.22 eV, direct, at Γ. Other k-points, in another valley or along a flat band, lie so near an edge in energy that whether the gap is direct is too close to tell. Taken at face value, the valence band is 0.02 eV lower at a point near k = (0, 0.33, 0) than at Γ. Here k is in the reciprocal axes of the conventional cell.", "In HSE06, G₀W₀'s two edge states lie 3.39 eV apart. With bare exact exchange in place of HSE06's exchange and correlation they would lie 9.4 eV apart, so screening takes back 5.2 eV. The quasiparticles' weights Z are 0.78 at the top and 0.83 at the bottom.", "Convergence: 15 k-points, with the screening and the empty bands cut off at 100 eV, give an unconverged 4.11 eV. Extrapolating the mesh, from 4 and 15 points, changes that by +0.02 eV. Extrapolating the basis, by runs with harder PAW files and cutoffs of up to 260 eV on a coarser mesh, from r²SCAN, and by a remainder that is fitted to higher cutoffs in small cells, changes it by +0.09 eV. The numerical error is about ±0.06 eV, mostly from the basis.", "Spin–orbit coupling changes r²SCAN's gap by under 0.02 eV."], "on_the_method": {"caveats": ["The numerical error is about ±0.06 eV, mostly from the basis."], "uncertainty_of_the_calculation": {"band gap": "0.06 eV"}}}, "run_times": {"this_calculation": ["G₀W₀@HSE06 quasiparticle energies with their ground state (22 atoms, 4 k-points, 1,341 bands, 100 eV screening cutoff): 27 s on 16 vCPUs (AMD EPYC).", "G₀W₀@HSE06 quasiparticle energies with their ground state (22 atoms, 15 k-points, 1,341 bands, 100 eV screening cutoff): 63 s on 60 vCPUs (AMD EPYC).", "G₀W₀@r²SCAN quasiparticle energies with their ground state, 2 runs (22 atoms, 2 k-points): 36 s (1,341 bands, 100 eV screening cutoff) and 1.7 min (1,452 bands, 105 eV screening cutoff) on 4 vCPUs (AMD EPYC).", "G₀W₀@r²SCAN quasiparticle energies with their ground state (22 atoms, 2 k-points, 2,753 bands, 165 eV screening cutoff): 3.5 min on 16 vCPUs (AMD EPYC).", "G₀W₀@r²SCAN quasiparticle energies with their ground state (22 atoms, 2 k-points, 5,339 bands, 260 eV screening cutoff): 2.4 min on 60 vCPUs (AMD EPYC).", "r²SCAN+rVV10 single point with band energies (22 atoms, 24 k-points, bands at 5 k-points): 11 s on 16 vCPUs (Intel Xeon).", "r²SCAN single point (22 atoms, 24 k-points): 22 s on 4 vCPUs (AMD EPYC).", "r²SCAN single point (22 atoms, 75 k-points): 23 s on 16 vCPUs (AMD EPYC).", "r²SCAN single point with band energies (22 atoms, 24 k-points, bands at 54 k-points): 17 s on 16 vCPUs (AMD EPYC).", "r²SCAN single point with band energies, 2 runs (22 atoms, 24 k-points): 14 s (bands at 1 k-point) and 23 s (bands at 5 k-points) on 4 vCPUs (AMD EPYC).", "r²SCAN+SOC single point with band energies (22 atoms, 24 k-points, with a search for the band edges over many further k-points): 77 s on 16 vCPUs (Intel Xeon).", "Together these used 5.3 vCPU-hours."]}}